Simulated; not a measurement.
{"step": "C2H2* + O* → CHC* + OH*", "face": "Ir(111)", "about": "Part of a network of reactions for the thermal atomic layer deposition of Ir on itself. The slab was cut from the crystal at rev-vdW-DF2's lattice (a = 3.859 Å), and is 11.1 Å thick, with its lowest 67% of atoms held. In rev-vdW-DF2's tests of this slab with Cl, CO and an adatom, a finer k-mesh than the energies' moved an energy of adsorption by up to 0.02 eV (1.0%), a wider cell (where the site was the same) by 0.05 eV (2.3%), and more held layers by 0.06 eV (2.9%), where the percentages are of those energies' mean size.", "method": "Plane-wave PAW DFT in our DFT code. rev-vdW-DF2 made the structures and vibrations, from starts that learned potentials proposed, and r²SCAN+rVV10, optB88-vdW and RPBE are single points on those structures. optB88-vdW is close kin to rev-vdW-DF2, so their agreement shows little, and RPBE has no dispersion, so it binds large fragments too weakly. A star marks what is adsorbed. Each fragment is alone in its cell on a clean face, where a film that grows is crowded and rough. Energies are electronic, with no zero-point energy unless they say so. The slab is Ir96, with its lowest 64 atoms held, in a cell of 1.03 nm² by 27.5 Å, with a dipole correction. Its k-mesh is 2×2 shifted for structures and 3×3 shifted for energies, which are extrapolated from a Gaussian smearing of 0.2 eV. Each energy had a search for lower electronic states. rev-vdW-DF2's also tested for a magnet, and the other methods have spin only where it found one. Wavenumbers are with the slab held still, so by the reduced mass the stretch of a bond to one of its atoms is too low, by up to about half where that atom is much the lighter. Reactants and products are each at their lowest found, and apart, from runs that aren't among those timed here. Atoms count as bonded within 1.22 times the sum of their covalent radii plus 0.1 Å, and hollows of different stacking aren't told apart.", "search": "The learned potential PET-MAD began 18 scans and 40 guesses with the bonds half made, and refined the lowest, which it also tried at 24 other places. DFT tried 2 of the lowest paths, and a lower one may exist. Moves between sites and conformers are taken to be faster than the step. One calculator jumped between all these structures, which is the likely cause of any warning on its trajectory's energy.", "known_errors": ["Against 15 barriers of small molecules on Ru, Rh, Ir and NiAl, derived from measurements (three are those of functionals that match molecular beams, one of them RPBE), the mean absolute error was 0.41 eV (46% of the mean size) in rev-vdW-DF2, 0.50 (55%) in r²SCAN+rVV10, 0.35 (39%) in optB88-vdW and 0.16 (18%) in RPBE. On average rev-vdW-DF2 put the 7 from the gas 0.56 eV (77%) too low, the 5 splittings on the surface 0.29 eV (31%) too low and the 3 recombinations 0.28 eV (22%) too high. In rev-vdW-DF2, 29 differences between them of over 0.2 eV (0.87 on average) were 58% off, and 86% had the right sign. So rev-vdW-DF2 missed our pass mark (0.2 eV and 25%, with differences under 50% off and 85% right in sign). RPBE met it. Trends between faces are barely tested. No measured case had a halogen, a precursor or a large ligand, or was on Mo or a silicide.", "A random 162 steps were searched again on PET-MAD alone, about three times as hard and from another seed. In rev-vdW-DF2 its top was over 0.1 eV lower (about 14% of a typical barrier) in 24, and that much higher in 11. Only 10 of the lower ones were converged saddles that lead to the products, and those were at most 0.5 eV lower.", "As a test of the program alone, VASP made r²SCAN+rVV10 single points on the same structures for 1099 steps of smaller fragments without spin. Its barriers differed from our DFT code's by a mean 0.004 eV (0.6% of their mean size), and by at most 0.03."], "outcome": "The top is a saddle that was converged on DFT's forces, with a negative curvature along its mode. DFT relaxations from its two sides gave the structures before and after it. Those could stop at 0.05 eV/Å, so either may be a shelf and no true minimum.", "top_above_the_reactants_eV": {"rev-vdW-DF2": 1.72, "r²SCAN+rVV10": 1.82, "optB88-vdW": 1.75, "RPBE": 1.74, "range": "0.10 eV, 6% of their mean size (0.10 eV without RPBE)"}, "reaction_energy_eV": {"rev-vdW-DF2": 0.82, "r²SCAN+rVV10": 0.75, "optB88-vdW": 0.86, "RPBE": 0.81, "range": "0.11 eV, 14% of their mean size (0.11 eV without RPBE)", "signs": "agree"}, "rates": {"about": "By transition-state theory, at kT/h over the highest in free energy of the top and the two sides, with no tunnelling, diffusion or count of equivalent paths. Where two fragments meet, a constant is per site, and is to be multiplied by both coverages. The adsorbate's atoms vibrate harmonically on a rigid slab, with imaginary modes and those under 50 cm⁻¹ raised to that, which understates the entropy of what is loosely bound.", "°C": [200, 300, 400], "forward": {"rev-vdW-DF2_zero_point_change_to_the_top_eV": -0.15, "rev-vdW-DF2_prefactor_over_the_top_at_300_°C_per_s": "1.3e+13", "log10_rate_constant_per_s": {"rev-vdW-DF2": [-3.7, -0.7, 1.4], "r²SCAN+rVV10": [-4.8, -1.6, 0.6], "optB88-vdW": [-4.0, -1.0, 1.2], "RPBE": [-3.9, -0.9, 1.3], "range": [1.1, 0.9, 0.8], "range_without_RPBE": [1.1, 0.9, 0.8]}}, "backward": {"rev-vdW-DF2_zero_point_change_to_the_top_eV": -0.12, "rev-vdW-DF2_prefactor_over_the_top_at_300_°C_per_s": "3.2e+12", "log10_rate_constant_per_s": {"rev-vdW-DF2": [4.2, 5.6, 6.6], "r²SCAN+rVV10": [2.4, 4.1, 5.4], "optB88-vdW": [4.4, 5.8, 6.8], "RPBE": [3.9, 5.4, 6.5], "range": [2.0, 1.7, 1.4], "range_without_RPBE": [2.0, 1.7, 1.4]}}}, "in_rev-vdW-DF2": {"apart": {"C2H2*": "C to 2 Ir (×2)", "O*": "O to 3 Ir", "CHC*": "C to 3 Ir; C to 2 Ir", "OH*": "O to 2 Ir"}, "along_the_path": {"before": {"eV_against_the_top_on_the_structures_mesh": -1.48, "parting_C3–H4_Å": 1.1, "forming_H4–O5_Å": 3.03, "bonded": "C to 2 Ir (×2); O to 3 Ir"}, "top": {"eV_against_the_top_on_the_structures_mesh": 0.0, "parting_C3–H4_Å": 1.41, "forming_H4–O5_Å": 1.24, "bonded": "C to 2 Ir (×2); O to 2 Ir"}, "after": {"eV_against_the_top_on_the_structures_mesh": -0.79, "parting_C3–H4_Å": 2.61, "forming_H4–O5_Å": 0.98, "bonded": "C to 2 Ir; C to 3 Ir; O to 2 Ir"}}, "at_the_top": {"bonds_to_the_slab_Å": {"C1–Ir(s)": [2.08, 2.17], "C3–Ir(s)": [1.99, 2.23], "O5–Ir(s)": [2.04, 2.11]}, "own_bonds_Å": {"C1–H2": 1.09, "C1–C3": 1.39, "C3–H4": 1.41, "H4–O5": 1.24}, "bader_charge_e": -0.89, "bader_charges_e": {"C1": -0.23, "H2": 0.1, "C3": -0.37, "H4": 0.45, "O5": -0.85}, "work_function_eV": {"clean": 5.75, "with_it": 5.57}, "d_band_centre_of_the_bonded_atoms_when_clean_eV": -2.13, "largest_move_of_a_slab_atom_Å": 0.16, "wavenumbers_cm-1": "1527i 200 273 280 315 487 500 513 571 773 1009 1187 1237 1378 3054", "structure_Å": "C1 0.00 0.00 1.73; H2 0.03 0.67 2.60; C3 -0.57 -1.27 1.63; H4 -1.37 -2.37 1.99; O5 -2.15 -3.26 1.65; Ir(s) -1.48 0.15 0.16; Ir(s) 1.30 0.18 0.11; Ir(s) 0.05 -2.23 -0.01; Ir(s) -1.49 -4.55 0.11; Ir(s) -2.92 -2.27 0.04"}}, "run_times": ["a search for a fragment's poses with the learned potential PET-MAD (100 atoms): 113 s on 16 vCPUs (AMD EPYC).", "a search for a step's saddles with the learned potential PET-MAD (101 atoms): 486 s on 16 vCPUs (AMD EPYC).", "rev-vdW-DF2 search for a saddle and its ends in our DFT code, with the learned potential PET-MAD choosing the steps (101 atoms): 760 s on 16 vCPUs (AMD EPYC).", "rev-vdW-DF2 relaxation of a slab in our DFT code (96 atoms): 58 s on 16 vCPUs (AMD EPYC).", "rev-vdW-DF2 single point on a slab in our DFT code, with a search for lower electronic states, 3 runs (96 to 101 atoms): 30 to 457 s each on 16 vCPUs (AMD EPYC).", "r²SCAN+rVV10 single point on a slab in our DFT code, with a search for lower electronic states, 2 runs (96 to 101 atoms): 201 to 206 s each on 16 vCPUs (AMD EPYC).", "optB88-vdW single point on a slab in our DFT code, with a search for lower electronic states, 2 runs (96 to 101 atoms): 52 to 77 s each on 16 vCPUs (AMD EPYC).", "RPBE single point on a slab in our DFT code, with a search for lower electronic states, 2 runs (96 to 101 atoms): 39 to 50 s each on 16 vCPUs (AMD EPYC).", "rev-vdW-DF2 force constants of an adsorbate by finite differences in our DFT code (101 atoms): 590 s on 16 vCPUs (AMD EPYC)."]}